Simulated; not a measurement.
{"formula": "Ba3SbO6", "space_group": "R-3", "property": "band gap", "method": {"name": "HSE06, without phonons or spin–orbit coupling", "program": "dft", "known_error": "We have no test on such magnets, and in our tests on 44 magnetic insulators of 3d metals HSE06 missed the measured gap by 0.7 eV on average."}, "notes": ["The least direct gap is taken within one spin.", "HSE06's band edges were sought on its k-mesh, at points where the ground state's bands lie at or near their edges, and where its own levels pointed to a narrower gap. So a place that symmetry doesn't fix is usually taken from those bands, and is only rough.", "HSE06 with spin–orbit coupling isn't set up here for magnets.", "Spin–orbit coupling, which is left out, may change this gap.", "Coordinates of k are in the reciprocal axes of the conventional cell.", "The remaining notes are on the crystal's structure and ground state.", "r²SCAN can give a metal moments that are too large, or that the real one lacks, and can choose the wrong order."], "caution": "The crystal's structure or ground state is in some doubt; see the notes after the results.", "structure": {"cell": {"a": 6.397, "c": 14.842}, "sites": [["Ba", "3a", 0, 0, 0], ["Ba", "6c", 0, 0, 0.2596], ["Sb", "3b", 0, 0, 0.5], ["O", "18f", 0.053, 0.276, 0.5779]], "relaxed_in": "r²SCAN", "starting_structure": "a calculated one from the Alexandria database"}, "values": {"band_gap_eV": 0.51, "gap_type": "indirect", "valence_top_at": "near k = (0.36, 0.27, 0.36)", "conduction_bottom_at": "zone-boundary point k = (0, 0.5, 1)", "least_direct_gap_eV": 0.59, "least_direct_gap_at": "near k = (0.43, −0.33, 0.99)", "band_gap_with_spin_orbit_eV": null, "sizes_of_the_largest_moments_within_atomic_spheres_μB": {"O": 0.16}}, "ground_state": {"method": "r²SCAN", "program": "dft", "energy_above_hull_meV_per_atom": 78, "band_gap_eV": 0.0, "band_gap_with_spin_orbit_eV": 0.0, "magnetic_order": "ferromagnetic", "kind_of_order_is_decided_in_this_method": false}, "notes_on_the_results": {"notes": ["Both edges belong to the minority spin.", "The structure was relaxed as a metal's, since r²SCAN leaves it no gap.", "The remaining notes are on the crystal's structure and ground state.", "Another structure of this formula, one from Alexandria in space group P2_1/c, lies 6 meV per atom below the crystal.", "The magnetic order is undecided, since a rougher run with opposed spins, which are slight within the atomic spheres, ended near or below parallel spins and wasn't followed up.", "The crystal's carriers and moments are those of holes in its anions' p bands. A functional without exact exchange spreads such holes too far, and so can a hybrid on the same symmetric structure. A real crystal would probably trap them, on single anions or in bonds between two, and not be a magnetic metal."]}, "run_times": {"this_property": ["HSE06 single point with band energies, 4 runs (10 atoms, 98 k-points, spin-polarised): from 40 s (bands at 18 k-points) to 70 s (bands at 8 k-points) on 16 vCPUs (Intel Xeon), summing to 3.5 min."]}}